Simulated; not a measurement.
{"material": "amorphous SiO₂/largely crystalline HfO₂ with an oxide layer of 50% Ba and 50% Mg, at 10.9×10¹⁴ cations/cm²", "family": "thinner and thicker dipole layers between amorphous silica and largely crystalline hafnia", "design": {"dopant": "Ba", "codopant": "Mg", "share": 50, "cations": 12}, "added_cations_1e14_per_cm2": {"Ba": 5.44, "Mg": 5.44}, "method": "Learned potentials made this structure. NEP89 quenched the two films, and PET-MAD relaxed them, and then, with every mass set to 25 u, melted the middle of the stack at 5000 K, held it at 3200 K for 4.5 ps, cooled it to 1400 K in 9 ps and then to 100 K, and relaxed it. r²SCAN at 500 eV (PAW, Γ point, dipole correction) then relaxed it for up to 12 steps, towards 0.12 eV/Å. Atoms tagged 0 stayed where the potentials put them, and those tagged 2 moved as one body. The undoped stacks' and crystalline oxides' values were calculated beforehand in the DFT code, with the same PAW files. A threshold shift is the vacuum step of a blank, which is the same stack with a layer of HfO₂, less this stack's. The blank's layer has as many cations as this one. What HSE06 adds to the blank is taken from a blank with eight. No cell was tested for whether bonds still join the silica to the hafnia.", "check_against_measurements": "At this dose the method failed its check. With La, Al and Y, mean shifts from the blank were 0.37 V off, where predicting no shift gives 0.29, though the three came out in the measured order. From the stack with no layer, which wasn't the check's zero, they were 0.20 V off. The measured values were interpolated or scaled from other doses, and the other elements and quantities are unchecked at this one. No measured shift was compared for Ba. Measured with Mg alone, in other stacks: −0.2 V (Ritzenthaler et al., ICICDT 2015) and −0.5 V (Sato et al., VLSI Symposium 2008), both at unknown doses.", "limits": "There is no silicon channel, gate metal or fixed charge, and the layer was put at the interface by hand. The potentials have no explicit long-range electrostatics. PET-MAD's energies favour large dipoles more than r²SCAN's do, so it probably exaggerates differences between layers. The slab's free faces can set its gap. The melt's height is fixed by an assumed volume for each oxide, which the added thickness mostly repeats.", "note": "This is one small glass. Its step scatters from glass to glass by 0.6 to 1.2 V, depending on the layer, so only the mean of many is a prediction. A state's shares are as the DFT code divides it among the atoms, and another division would give other shares.", "zero_of_the_shifts": "The blank only adds HfO₂ to HfO₂, which should shift nothing, yet its vacuum step lies 0.41 ± 0.05 V from that of the stack with no layer, for an unknown cause. So the zero of these shifts is unsure by about that much, and those from the blank were mostly more negative than the measured ones.", "threshold_shift_of_all_cells_V": {"mean": -1.386, "standard_error": 0.094, "cells": 127, "mean_from_the_stack_with_no_layer": -0.976}, "r2SCAN": {"vacuum_step_hafnia_less_silica_eV": -1.078, "slab_gap_eV": 4.126, "highest_filled_state_shares": {"Si": 0.04, "O": 0.94, "Hf": 0.0, "Mg": 0.01, "Ba": 0.02}, "lowest_empty_state_shares": {"Si": 0.0, "O": 0.4, "Hf": 0.6, "Mg": 0.0, "Ba": 0.0}, "threshold_shift_V": -0.535, "largest_force_left_eV_per_angstrom": 0.082, "dopants": {"Ba": {"effective_coordination_number": 5.68, "oxygen_bond_angstrom": 2.715, "share_of_its_oxygens_on_Si": 0.55, "share_of_its_oxygens_on_Hf": 0.48}, "Mg": {"effective_coordination_number": 4.28, "oxygen_bond_angstrom": 2.029, "share_of_its_oxygens_on_Si": 0.65, "share_of_its_oxygens_on_Hf": 0.39}}, "Si_O_Si_bridges": 39, "oxygens_on_one_Si": 18, "O_O_bonds": 0}, "structure_from_the_learned_potentials": {"cell_angstrom": [10.5, 10.5, 30.0], "elements": "Si O Si O O Si Si O Si O O O O Si O Si O O O O Si O Si O O Si Si Si O O O O Si O O Si O O O Si O O O Si O Si O O O O O O O Si Si O O O O O O O Si Si Si O Si O O Si O O Hf Hf Hf Hf Hf O O O Hf Hf O Hf Hf O O O O O O Hf O O O O O O Hf Hf O Hf O O O O O O Hf O O O Hf O Hf O Hf Hf O O O O O Hf O Hf O O O O O Hf Hf O Hf Hf O O O O O O O O O Mg Mg Mg Mg O O Ba Ba O O O Ba Mg O Ba Ba O Ba Mg O O O O", "tags": "111100101001000000000101111000010101001010100010101100110001111111110011222122222111221121121212111112121112121222121121221212121221122121112122111111111111111111111111", "positions_angstrom": [[7.904, 5.199, 8.742], [1.598, 7.694, 12.333], [2.961, 1.242, 10.749], [10.382, 9.508, 10.48], [0.617, 8.298, 5.737], [5.634, 7.336, 8.418], [3.392, 9.235, 16.474], [6.863, 6.361, 8.867], [9.273, 8.233, 15.016], [8.092, 10.269, 7.813], [0.619, 5.64, 5.873], [5.119, 7.797, 9.868], [3.835, 1.949, 5.247], [0.667, 4.243, 6.703], [4.625, 6.351, 7.592], [8.202, 0.136, 6.219], [4.425, 3.103, 7.488], [7.179, 9.641, 5.407], [0.771, 4.534, 8.301], [8.822, 2.155, 8.447], [4.677, 1.736, 8.327], [7.314, 0.953, 13.189], [8.435, 2.931, 7.081], [2.171, 8.567, 9.809], [4.756, 8.666, 15.872], [4.775, 6.806, 11.114], [1.93, 7.33, 10.815], [1.352, 7.004, 6.333], [7.817, 1.752, 6.096], [5.42, 7.312, 5.245], [9.778, 3.491, 6.381], [7.396, 5.103, 12.829], [3.579, 0.453, 5.89], [3.66, 0.17, 11.623], [2.006, 3.444, 6.27], [2.636, 3.106, 13.205], [9.753, 10.49, 5.738], [1.272, 7.04, 7.966], [3.493, 4.47, 12.954], [5.799, 8.831, 5.812], [3.331, 2.095, 14.22], [2.869, 7.014, 5.784], [3.223, 6.268, 10.739], [7.788, 0.97, 8.862], [6.238, 1.427, 8.651], [0.658, 9.84, 6.235], [9.276, 6.006, 8.421], [2.009, 0.063, 5.68], [0.673, 6.303, 10.346], [0.725, 9.852, 7.844], [7.878, 0.814, 10.484], [0.004, 9.147, 15.677], [3.978, 0.544, 7.468], [3.627, 3.347, 6.092], [0.955, 10.343, 15.142], [1.8, 0.718, 9.76], [5.976, 8.555, 7.405], [4.214, 4.76, 5.494], [7.401, 4.099, 7.604], [0.925, 1.184, 16.082], [9.568, 7.975, 13.452], [3.98, 2.146, 9.754], [6.893, 4.482, 11.465], [0.34, 6.007, 8.793], [7.769, 1.754, 11.86], [4.878, 7.479, 12.524], [1.066, 9.782, 9.465], [5.475, 5.258, 10.955], [4.566, 9.791, 5.329], [4.319, 6.324, 5.989], [8.006, 4.612, 10.253], [6.516, 2.899, 11.578], [6.783, 4.328, 23.223], [9.37, 2.575, 24.321], [4.12, 9.578, 24.314], [5.342, 5.948, 20.548], [9.372, 9.575, 24.319], [8.223, 0.829, 24.747], [5.374, 6.076, 22.738], [2.652, 6.077, 22.934], [1.536, 4.328, 23.225], [2.27, 7.887, 19.235], [6.675, 4.248, 21.031], [10.479, 2.712, 20.612], [9.369, 6.074, 24.321], [5.414, 4.331, 24.698], [9.196, 7.891, 20.653], [1.326, 0.866, 21.103], [0.164, 7.83, 24.687], [3.482, 9.532, 20.042], [3.842, 3.016, 16.829], [1.536, 7.829, 23.218], [4.14, 4.302, 20.702], [8.222, 4.328, 24.749], [3.463, 0.09, 17.441], [0.163, 4.324, 24.695], [6.249, 5.602, 18.808], [6.123, 1.251, 15.994], [2.243, 0.647, 19.3], [5.297, 2.732, 20.672], [3.857, 6.809, 19.61], [6.785, 7.823, 23.219], [9.15, 0.567, 20.548], [2.649, 2.58, 22.938], [6.354, 0.853, 21.078], [0.958, 9.573, 19.046], [1.217, 4.255, 21.02], [0.125, 2.57, 22.739], [7.892, 4.42, 19.082], [7.904, 6.074, 22.927], [9.236, 6.814, 15.82], [5.37, 2.586, 22.738], [6.786, 0.828, 23.22], [2.649, 9.579, 22.926], [10.312, 9.452, 20.728], [5.412, 0.83, 24.686], [7.796, 0.935, 19.124], [4.924, 1.579, 17.473], [8.223, 7.821, 24.747], [9.002, 6.02, 18.792], [7.899, 2.58, 22.933], [2.973, 7.832, 24.745], [0.701, 3.966, 16.704], [4.12, 2.58, 24.324], [3.96, 1.733, 19.505], [1.534, 0.828, 23.22], [6.307, 10.006, 18.826], [2.973, 0.826, 24.745], [2.485, 9.692, 15.158], [0.122, 9.579, 22.734], [5.414, 7.828, 24.69], [5.378, 9.577, 20.571], [9.821, 2.465, 17.006], [2.972, 4.331, 24.755], [4.121, 6.079, 24.323], [10.254, 6.16, 20.506], [5.372, 9.574, 22.731], [8.435, 4.072, 17.084], [1.041, 2.201, 18.875], [6.221, 7.832, 21.004], [0.129, 6.073, 22.741], [1.282, 7.823, 21.1], [0.163, 0.823, 24.693], [7.896, 9.575, 22.937], [6.379, 2.499, 18.832], [7.891, 0.519, 15.403], [2.14, 2.731, 15.751], [9.965, 5.56, 17.095], [3.778, 4.118, 10.998], [2.475, 2.609, 11.6], [9.232, 4.398, 20.733], [9.916, 5.481, 12.749], [3.221, 6.804, 14.236], [7.914, 9.075, 15.307], [9.014, 2.179, 15.189], [1.149, 3.428, 13.813], [2.636, 4.412, 18.66], [0.136, 9.187, 12.366], [8.653, 0.664, 17.407], [5.034, 10.277, 13.586], [6.982, 7.806, 17.365], [2.629, 8.046, 17.248], [6.791, 3.562, 14.891], [10.205, 2.036, 13.614], [0.502, 0.216, 13.624], [9.039, 2.629, 19.059], [9.097, 2.618, 12.157], [0.998, 6.363, 18.895]]}, "structure_after_r2SCAN": {"cell_angstrom": [10.5, 10.5, 30.0], "elements": "Si O Si O O Si Si O Si O O O O Si O Si O O O O Si O Si O O Si Si Si O O O O Si O O Si O O O Si O O O Si O Si O O O O O O O Si Si O O O O O O O Si Si Si O Si O O Si O O Hf Hf Hf Hf Hf O O O Hf Hf O Hf Hf O O O O O O Hf O O O O O O Hf Hf O Hf O O O O O O Hf O O O Hf O Hf O Hf Hf O O O O O Hf O Hf O O O O O Hf Hf O Hf Hf O O O O O O O O O Mg Mg Mg Mg O O Ba Ba O O O Ba Mg O Ba Ba O Ba Mg O O O O", "tags": "111100101001000000000101111000010101001010100010101100110001111111110011222122222111221121121212111112121112121222121121221212121221122121112122111111111111111111111111", "positions_angstrom": [[7.889, 5.188, 8.75], [1.573, 7.634, 12.309], [2.937, 1.165, 10.694], [10.322, 9.396, 10.413], [0.617, 8.298, 5.737], [5.634, 7.336, 8.418], [3.218, 8.87, 16.36], [6.863, 6.361, 8.867], [9.139, 7.879, 14.868], [8.092, 10.269, 7.813], [0.619, 5.64, 5.873], [5.092, 7.743, 9.876], [3.835, 1.949, 5.247], [0.667, 4.243, 6.703], [4.625, 6.351, 7.592], [8.202, 0.136, 6.219], [4.425, 3.103, 7.488], [7.179, 9.641, 5.407], [0.771, 4.534, 8.301], [8.822, 2.155, 8.447], [4.677, 1.736, 8.327], [7.122, 0.802, 13.101], [8.435, 2.931, 7.081], [2.156, 8.528, 9.806], [4.596, 8.308, 15.789], [4.721, 6.707, 11.081], [1.899, 7.28, 10.794], [1.352, 7.004, 6.333], [7.817, 1.752, 6.096], [5.42, 7.312, 5.245], [9.778, 3.491, 6.381], [7.272, 4.925, 12.824], [3.579, 0.453, 5.89], [3.722, 0.103, 11.499], [2.006, 3.444, 6.27], [2.518, 2.937, 13.139], [9.753, 10.49, 5.738], [1.272, 7.04, 7.966], [3.315, 4.336, 12.887], [5.799, 8.831, 5.812], [3.242, 1.906, 14.107], [2.869, 7.014, 5.784], [3.169, 6.195, 10.682], [7.788, 0.97, 8.862], [6.238, 1.427, 8.651], [0.658, 9.84, 6.235], [9.261, 5.985, 8.416], [2.009, 0.063, 5.68], [0.629, 6.278, 10.336], [0.725, 9.852, 7.844], [7.869, 0.723, 10.457], [-0.148, 8.816, 15.53], [3.978, 0.544, 7.468], [3.627, 3.347, 6.092], [0.817, 10.014, 15.035], [1.743, 0.659, 9.748], [5.976, 8.555, 7.405], [4.214, 4.76, 5.494], [7.401, 4.099, 7.604], [0.808, 0.821, 16.015], [9.432, 7.688, 13.294], [3.929, 2.129, 9.725], [6.8, 4.376, 11.422], [0.324, 6.006, 8.78], [7.642, 1.629, 11.822], [4.792, 7.324, 12.516], [1.034, 9.72, 9.454], [5.395, 5.152, 10.901], [4.566, 9.791, 5.329], [4.319, 6.324, 5.989], [7.96, 4.576, 10.256], [6.436, 2.787, 11.471], [6.495, 3.888, 23.065], [9.082, 2.134, 24.164], [3.832, 9.137, 24.157], [5.075, 5.52, 20.383], [9.084, 9.134, 24.161], [7.935, 0.388, 24.589], [5.086, 5.635, 22.581], [2.364, 5.636, 22.776], [1.248, 3.888, 23.068], [2.01, 7.46, 19.055], [6.424, 3.822, 20.869], [10.2, 2.287, 20.474], [9.081, 5.633, 24.163], [5.126, 3.89, 24.54], [8.93, 7.506, 20.487], [1.075, 0.418, 20.943], [-0.125, 7.389, 24.53], [3.225, 9.097, 19.874], [3.64, 2.641, 16.747], [1.248, 7.388, 23.06], [3.896, 3.876, 20.583], [7.934, 3.888, 24.592], [3.26, -0.295, 17.328], [-0.125, 3.883, 24.538], [5.973, 5.174, 18.636], [5.936, 0.849, 15.898], [1.989, 0.227, 19.135], [5.044, 2.307, 20.528], [3.565, 6.35, 19.461], [6.497, 7.382, 23.062], [8.904, 0.16, 20.429], [2.361, 2.139, 22.78], [6.097, 0.419, 20.929], [0.713, 9.155, 18.876], [0.955, 3.802, 20.878], [-0.163, 2.13, 22.582], [7.636, 4.024, 18.921], [7.616, 5.633, 22.77], [9.162, 6.434, 15.628], [5.082, 2.145, 22.581], [6.498, 0.387, 23.062], [2.361, 9.138, 22.769], [10.074, 9.047, 20.565], [5.124, 0.389, 24.529], [7.551, 0.516, 19.004], [4.714, 1.195, 17.352], [7.935, 7.38, 24.589], [8.707, 5.657, 18.634], [7.611, 2.139, 22.775], [2.685, 7.391, 24.587], [0.498, 3.572, 16.616], [3.832, 2.139, 24.166], [3.695, 1.32, 19.38], [1.246, 0.387, 23.062], [6.068, 9.581, 18.685], [2.685, 0.386, 24.588], [2.345, 9.358, 15.03], [-0.166, 9.138, 22.576], [5.126, 7.388, 24.533], [5.118, 9.147, 20.411], [9.654, 2.068, 16.946], [2.684, 3.89, 24.597], [3.833, 5.638, 24.166], [9.975, 5.777, 20.339], [5.084, 9.133, 22.574], [8.24, 3.664, 16.955], [0.748, 1.768, 18.728], [5.945, 7.398, 20.842], [-0.159, 5.632, 22.583], [1.012, 7.39, 20.929], [-0.125, 0.382, 24.536], [7.608, 9.134, 22.78], [6.135, 2.082, 18.692], [7.742, 0.116, 15.385], [1.973, 2.405, 15.634], [9.787, 5.19, 16.987], [3.654, 4.04, 10.938], [2.366, 2.486, 11.536], [8.981, 4.011, 20.562], [9.794, 5.195, 12.678], [3.038, 6.582, 14.18], [7.762, 8.68, 15.179], [8.887, 1.744, 15.126], [1.023, 3.172, 13.766], [2.375, 3.969, 18.579], [-0.008, 8.958, 12.28], [8.471, 0.224, 17.329], [4.933, 9.951, 13.5], [6.832, 7.421, 17.248], [2.424, 7.669, 17.086], [6.679, 3.135, 14.73], [10.093, 1.759, 13.57], [0.384, -0.049, 13.533], [8.758, 2.218, 18.948], [8.958, 2.485, 12.2], [0.721, 5.942, 18.708]]}, "run_times": ["melt and quench of 2 cells with the learned potential PET-MAD, 64 runs (168 atoms): 2,081 to 5,093 s each on 4 vCPUs (AMD EPYC, Intel Xeon).", "r²SCAN relaxation, 127 runs (168 atoms): 87 to 958 s each on 16 vCPUs (AMD EPYC, Intel Xeon).", "HSE06 single point, 4 runs (168 atoms): 447 to 773 s each on 16 vCPUs (AMD EPYC, Intel Xeon)."]}